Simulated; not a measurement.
{"material": "Fm-3m PrH₂(111) on I4/mcm Co₂B(101)", "family": "joints between two conductors", "design": {"substrate": "Co2B", "film": "PrH2", "fit": 1}, "method": "Our DFT code. r²SCAN+rVV10 with PAW at 480 eV and a dipole correction, on two stoichiometric slabs that meet at one interface, in vacuum. Each slab is about 12 Å thick. The learned potential PET-MAD, with D3, thins the strained film, relaxes each slab's far face, and searches the placings of a few stored endings. It moves a magnetic metal, and some other magnets, only as a whole, and those thin as a usual metal does. For up to three pairs of endings, DFT then relaxes up to 6 Å on each side of the interface, with the rest of the film rigid, and the same atoms of each slab alone. The values are those of the pair with the highest work of separation less the cost of its two cuts, which is the potential's less what the bare slabs gain in DFT. The crystals were relaxed once beforehand in VASP's r²SCAN+rVV10, and PET-MAD ranked their faces.", "check_against_measurements": {"summary": "The works were compared with published values for 30 pairs. The 6 pairs of solid elements, whose values rest on estimated surface energies, were 0.27 J/m² off (root mean square), but the 24 of a metal on a carbide, nitride or boride, mostly measured as liquid drops and then raised by 28% (the median by which the solid metals' calculated surface energies exceed their liquids' measured surface tensions), were 1.3 J/m² too high on average, and their differences hardly beat predicting none (1.15 against 1.26 J/m²). The work functions of 41 faces, nearly all of elements, were 0.31 eV off, and 0.11 eV too low on average. Works between other compounds, and the distance, are unchecked. About a fifth of the library was added after this comparison: most of its magnets, ordered alloys and semimetals, every crystal of over 24 atoms, and those with Pr, Nd or a noble gas.", "properties": {"work of separation": {"bar": "missed, with an error in a change of 1.18 J/m², against a bar of 0.45 and 1.44 for predicting no change", "least_change_taken_as_resolved": "1.45 J/m²"}, "contact potential": {"bar": "missed, with an error in a change of 0.41 eV, against a bar of 0.30 and 0.82 for predicting no change", "least_change_taken_as_resolved": "0.45 eV"}}}, "no_result": "In the learned potential PET-MAD the two crystals' atoms mix at once, so the search found no abrupt interface."}